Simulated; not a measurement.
{"formula": "PdAu2Zn", "space_group": "I4/mmm", "property": "electric field gradients and quadrupole couplings", "method": {"name": "r²SCAN", "program": "our DFT code", "known_error": "These runs use's own PAW data, which differ from the ground state's."}, "notes": ["The gradients are for atoms at rest. Vzz is the tensor's principal value of largest size. A coupling is the size of eQVzz/h, for the isotope's tabulated quadrupole moment Q (Stone, IAEA, INDC(NDS)-0833, 2021). A site's number counts its element's sites in the structure's order.", "Spin–orbit coupling is left out, which can move the gradients at and beside Au. In our tests it moved some heavy elements' by next to nothing, and Bi's in Bi₂Se₃ by over half."], "caution": "Some of these results are doubtful; see the notes after them.", "values": {"sites": {"Pd": {"Vzz_1e21_V_per_m2": -6.04, "asymmetry": 0.67, "isotope": "105Pd", "quadrupole_coupling_size_MHz": 96.4, "highest_NQR_line_MHz": 26.9}, "Au1": {"Vzz_1e21_V_per_m2": 6.33, "asymmetry": 0.0, "Vzz_axis": "along c", "isotope": "197Au", "quadrupole_coupling_size_MHz": 83.7, "highest_NQR_line_MHz": 41.8}, "Au2": {"Vzz_1e21_V_per_m2": -10.6, "asymmetry": 0.0, "Vzz_axis": "along c", "isotope": "197Au", "quadrupole_coupling_size_MHz": 141, "highest_NQR_line_MHz": 70.4}, "Zn": {"Vzz_1e21_V_per_m2": -0.18, "asymmetry": 0.0, "isotope": "67Zn", "quadrupole_coupling_size_MHz": 0.534, "highest_NQR_line_MHz": 0.16}}}, "structure": {"cell": {"a": 4.016, "c": 15.811}, "sites": [["Pd", "4c", 0, 0.5, 0], ["Au", "4d", 0, 0.5, 0.25], ["Au", "4e", 0, 0, 0.121], ["Zn", "4e", 0, 0, 0.3862]], "relaxed_in": "r²SCAN", "starting_structure": "a calculated one, made by putting other elements into a structure from the Materials Project or the Crystallography Open Database and relaxing it with the learned potential PET-OMat"}, "ground_state": {"method": "r²SCAN", "program": "our DFT code", "energy_above_hull_meV_per_atom": 52, "magnetic_order": "none"}, "notes_on_the_results": {"notes": ["By Löwdin's projections in our DFT code, Au1's d orbitals hold 9.77 electrons, and dxy + dx²−y² − (dxz + dyz)/2 − dz² is −0.01, with z along the axis of Vzz; Au2's d orbitals hold 9.77 electrons, and dxy + dx²−y² − (dxz + dyz)/2 − dz² is +0.01, with z along the axis of Vzz. These counts move charge from anions to cations, so they compare only between sites with like neighbours, and to about 0.03 electron. A positive imbalance makes Vzz more positive, but uneven p orbitals, which aren't counted, often outweigh it.", "The gradient at Pd is what is left of large parts that cancel. In our repeats of gradients over 0.3 × 10²¹ V/m² that passed our other checks, our DFT code's and VASP's sizes differed by over a quarter at 3 of 36 sites of Pd.", "The gradient at Au1 and Au2 is less sure than the known error says. Those of linear gold(I) were 11 to 38% too small, and those of square-planar gold(III) up to 1.9 mm/s off, most of all where the measured one is near zero.", "At Pd and Zn, a coarser mesh of k-points may change the gradient by up to a quarter, or by 0.04 × 10²¹ V/m² where it is small.", "The remaining notes are on the crystal's structure and ground state.", "The crystal lies 52 meV per atom above another structure of this formula, one from Alexandria in space group P4/mmm."]}, "run_times": {"this_property": ["Our DFT code, r²SCAN single point with electric field gradients (8 atoms, 3,087 k-points): 27 s on 4 vCPUs (Intel Xeon).", "Our DFT code, r²SCAN single point with electric field gradients on a coarser k-mesh as a check (8 atoms, 1,600 k-points): 32 s on 4 vCPUs (Intel Xeon).", "Our DFT code, r²SCAN single point (8 atoms, 800 k-points): 27 s on 4 vCPUs (AMD EPYC).", "Together these used 5.7 vCPU-minutes."]}}